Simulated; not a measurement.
{"formula": "KYbW2O8", "space_group": "P-1", "property": "relaxed structure and ground state", "method": {"name": "revPBE+D3", "program": "dft", "in_general": "The crystal is relaxed with density functional theory in a plane-wave PAW code, using revPBE+D3, with spin. That is revPBE, a GGA functional, with the D3(BJ) correction for dispersion forces. DFT starts from a learned potential's guess (PET-MAD or PET-OMat) where that lies near the starting structure, and from the starting structure too where the guess goes far. A few collinear magnetic orders are tried wherever a moment survives, and the relaxation keeps the starting symmetry unless such an order lowers it. All this is at 0 K, for perfectly ordered crystals, without zero-point energy, spin–orbit coupling or a Hubbard U.", "caveats": ["The ground state's runs didn't search the filling of the open d or f shell, so a state of lower energy, perhaps with a gap, may have been missed."]}, "notes": ["The crystal began in space group C2/c with 24 atoms in the primitive cell, and lost some of that symmetry.", "Yb's 4f electrons are in the valence. Functionals often place such levels poorly, and we haven't tested revPBE+D3 on them."], "caution": "Some of these results are doubtful; see the notes after them.", "structure": {"cell": {"a": 7.361, "b": 7.561, "c": 7.594, "alpha": 61.69, "beta": 87.63, "gamma": 61.77}, "sites": [["K", "2i", 0.2038, 0.2469, 0.3028], ["Yb", "2i", 0.2449, 0.7384, 0.2907], ["W", "2i", 0.2969, 0.2334, 0.8083], ["W", "2i", 0.3003, 0.7357, 0.807], ["O", "2i", 0.0341, 0.3149, 0.7118], ["O", "2i", 0.048, 0.8868, 0.8598], ["O", "2i", 0.2208, 0.8027, 0.551], ["O", "2i", 0.2285, 0.4434, 0.8856], ["O", "2i", 0.3665, 0.9693, 0.0838], ["O", "2i", 0.3835, 0.9444, 0.7377], ["O", "2i", 0.3846, 0.3701, 0.5747], ["O", "2i", 0.4055, 0.5392, 0.1258]], "relaxed_in": "revPBE+D3", "starting_structure": "a calculated one from the Materials Project", "before_relaxation": {"space_group": "C2/c", "cell": {"a": 11.215, "b": 10.847, "c": 7.488, "beta": 131.01}, "sites": [["K", "4e", 0, 0.2136, 0.25], ["Yb", "4e", 0, 0.7749, 0.25], ["W", "8f", 0.1947, 0.4967, 0.7015], ["O", "8f", 0.01, 0.3902, 0.961], ["O", "8f", 0.1493, 0.1068, 0.7021], ["O", "8f", 0.1848, 0.4412, 0.4371], ["O", "8f", 0.1944, 0.1422, 0.1247]]}}, "values": {"volume_Å3_per_atom": 13.27, "density_g_per_cm3": 7.38, "formation_energy_eV_per_atom": -2.342, "band_gap_eV": 0.0, "magnetic_order": "ferromagnetic", "net_spin_moment_μB_per_formula_unit": 1.0, "largest_atomic_spin_moment_μB": 0.84}, "notes_on_the_results": {"notes": ["Relaxed KYbW₂O₈: space group P-1, 24 atoms in the primitive cell, 13.27 Å³ per atom, 7.38 g/cm³", "Neighbours: K has 12 O at 2.76 to 3.47 Å [1 more O at 3.81 Å]. Yb has 7 O at 2.23 to 2.54 Å [1 more O at 3.07 Å]. W1 and W2 have 6 O at 1.79 to 2.31 Å [WO₆ octahedron, uneven bonds, angles 72 to 104°]. O1 and O3 have 1 W at 1.79 to 1.80 Å, 1 Yb at 2.23 to 2.27 Å and 2 K (1 at 2.87 to 2.91 and 1 at 3.40 to 3.47 Å). O2 has 1 W at 1.81 Å, 1 Yb at 2.31 Å and 1 K at 3.02 Å. O4 and O6 have 2 W (1 at 1.79 to 1.80 and 1 at 2.29 to 2.31 Å) (133 to 135° apart) and 2 K at 2.76 to 2.87 Å. O5 and O8 have 2 W at 1.95 to 2.13 Å, 1 Yb at 2.25 to 2.28 Å and 1 K at 3.00 to 3.06 Å. O7 has 1 W at 1.85 Å, 2 Yb at 2.29 and 2.54 Å and 1 K at 3.18 Å. The shortest W–W distance is 3.29 Å, Yb–W 3.51 Å, K–W 3.63 Å, K–Yb 3.76 Å and Yb–Yb 3.81 Å.", "DFT ends in this structure both from the starting structure and from a learned potential's guess.", "Formation energy: −2.342 eV per atom, from bcc K (space group Im-3m), fcc Yb (space group Fm-3m), bcc W (space group Im-3m) and O₂ molecules.", "Magnetism: undecided, since the lowest states are too close to rank with confidence. One has opposed spins and no net moment, and the results here are for another, which is ferromagnetic, with a net moment of 1.00 μB per formula unit (μ₀M = 0.073 T). The moments within atomic spheres, whose radii are about 0.4 of each atom's shortest bond and so grow with it, are Yb 0.84, O7 0.03 μB.", "This is the lowest state found from 12 collinear starts. On the structure to which parallel spins first relaxed, rougher runs with fewer k-points give the states these energies in meV per Yb, by the share of Yb–Yb pairs that are opposed: parallel, 0; none at 4.10 Å and half at 6.02 Å, +2.3; none at 4.10 Å and all at 6.02 Å, +4.0; half at 4.10 Å and none at 6.02 Å, +4.5; all at 4.10 Å and all at 6.02 Å, +4.9. With each relaxed and with the full k-points, the best other state lies 1.0 meV per Yb higher. The list leaves out further states, from +6.0 up.", "Parallel spins gain 22 meV per Yb by a distortion that changes the crystal's symmetry, to which an opposed order led, and the comparison allows for that. Much of that gain may come from another filling of the f orbitals, and not from the atoms' moves.", "Band gap (revPBE+D3): none, or under 0.05 eV. Its Fermi level lies about 0.2 eV below a gap of about 3.1 eV, with 2 holes between them for every 24 atoms. The density of states at the Fermi level, averaged over about 0.1 eV, is 0.43 per eV per atom. Its spin polarisation is 100%, in favour of the minority spin. It is a half-metal: the majority spin has a gap of 3.60 eV, with the Fermi level 0.30 eV above the gap's lower edge."]}, "run_times": {"this_calculation": ["The learned potential PET-MAD, first guess at the structure, which DFT may not use (24 atoms): 14 s on 4 vCPUs (AMD EPYC).", "revPBE+D3 single point, 7 runs (24 atoms): from 10 s (60 k-points, light settings) to 2.3 min (60 k-points, spin-polarised, light settings) on 4 vCPUs (AMD EPYC), summing to 9.1 min.", "revPBE+D3 single point, 16 runs (spin-polarised): from 18 s (24 atoms, 4×4×4 k-mesh, light settings) to 16 min (48 atoms, 180 k-points) on 16 vCPUs, summing to 45 min.", "revPBE+D3 single point (48 atoms, 180 k-points, spin-polarised): 15 min on 32 vCPUs (AMD EPYC).", "revPBE+D3 relaxation, 2 runs (24 atoms, spin-polarised): 4.1 min (5×5×5 k-mesh, 11 steps) and 5.0 min (48 k-points, 14 steps) on 16 vCPUs.", "revPBE+D3 relaxation (48 atoms, 180 k-points, spin-polarised, 12 steps): 4.0 h on 32 vCPUs (AMD EPYC).", "revPBE+D3 relaxation, with its SCF unconverged (48 atoms, 180 k-points, spin-polarised): 39 min on 16 vCPUs (AMD EPYC).", "revPBE+D3 single point with band energies, 3 runs (24 atoms, 7×7×7 k-mesh, spin-polarised): from 3.2 min (bands at 212 k-points) to 5.8 min (bands at 53 k-points) on 16 vCPUs, summing to 14 min.", "s-dftd3, D3 dispersion energies at several volumes (48 atoms): 1 s on 4 vCPUs (Intel Xeon).", "Together these used 165 vCPU-hours."]}}